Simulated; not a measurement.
{"formula": "Rh4CuZn3", "space_group": "I4/mmm", "property": "relaxed structure and formation energy", "method": {"name": "r²SCAN", "program": "dft", "known_error": "On alloys and other crystals with few anions or none in our tests, it missed measured formation enthalpies by 0.05 eV per atom and volumes by 1.5% on average. Its competing phases and elements may have used any of our builds. Put on one zero, their energies agreed within 0.13 meV per atom in nine of ten, but about one magnetic run in fifty ended in another state."}, "notes": ["A learned potential took the relaxation's first steps, and DFT finished it. No distortion of lower symmetry was looked for, except any that an order of spins or orbitals brings, so the crystal may be unstable against one.", "The hull is built from a list of measured and predicted phases of these elements, in the same method. Most of those were relaxed by a learned potential and then loosely by DFT, which in a few left the potential's cell as it was.", "In our tests the cohesive energies of 22 transition metals missed by 0.4 eV per atom on average, and a compound carries its elements' errors in proportion.", "The states at the Fermi level are averaged over about 0.1 eV.", "A label such as Zn1 counts that element's sites, in the structure's order.", "The formation energy is relative to fcc Rh, fcc Cu and hcp Zn.", "Our list of phases has no other structure of this formula, so none was compared."], "structure": {"cell": {"a": 4.203, "c": 11.929}, "sites": [["Rh", "8g", 0, 0.5, 0.1243], ["Cu", "2a", 0, 0, 0], ["Zn", "2b", 0, 0, 0.5], ["Zn", "4e", 0, 0, 0.2491]], "relaxed_in": "r²SCAN", "before_relaxation": {"source": "a calculated one from the Alexandria database", "space_group": "I4/mmm", "cell": {"a": 4.266, "c": 12.083}, "sites": [["Rh", "8g", 0, 0.5, 0.1241], ["Cu", "2a", 0, 0, 0], ["Zn", "2b", 0, 0, 0.5], ["Zn", "4e", 0, 0, 0.2491]]}}, "values": {"formation_energy_eV_per_atom": -0.28, "energy_above_hull_meV_per_atom": 47, "cohesive_energy_eV_per_atom": 4.04, "band_gap_eV": 0.0, "states_at_fermi_level_per_eV_per_atom": 0.95, "unenhanced_sommerfeld_coefficient_mJ_per_K2_per_mol_of_atoms": 2.23, "density_g_per_cm3": 10.58, "volume_Å3_per_atom": 13.17, "magnetic_order": "none", "dimensions_of_bonding": 3, "is_polar": false, "nearest_neighbours_Å": {"Rh–Cu": 2.57, "Rh–Zn": 2.57}, "neighbours": {"Rh": "2 Cu at 2.57 Å, 6 Zn (2 at 2.57, 2 at 2.58 and 2 at 2.59 Å) and 6 Rh (1 at 2.96, 4 at 2.97 and 1 at 3.00 Å)", "Cu": "8 Rh at 2.57 Å and 6 Zn at 2.97 Å", "Zn1": "8 Rh at 2.57 Å, 4 Cu at 2.97 Å and 2 Zn at 2.99 Å", "Zn2": "8 Rh (4 at 2.58 and 4 at 2.59 Å), 1 Cu at 2.97 Å and 5 Zn (4 at 2.97 and 1 at 2.99 Å)"}, "lowest_mixture_of_other_formulas": [{"formula": "RhZn", "space_group": "Pm-3m", "share_of_atoms": 0.75, "formation_energy_eV_per_atom": -0.436, "structure_is_from": "the Materials Project"}, {"formula": "Cu", "share_of_atoms": 0.125}, {"formula": "Rh", "share_of_atoms": 0.125}], "energy_above_that_mixture_meV_per_atom": 47}, "notes_on_the_results": {"notes": ["No lower state came from starting with parallel or opposed spins."]}, "run_times": {"relaxation_and_ground_state": ["The learned potential PET-MAD, first guess at the structure, which DFT may not use (8 atoms): 17 s on 4 vCPUs (AMD EPYC).", "r²SCAN single point, 11 runs: from 7 s (8 atoms, 288 k-points, light settings) to 27 s (16 atoms, 144 k-points, spin-polarised, light settings) on 4 vCPUs (AMD EPYC), summing to 2.6 min.", "r²SCAN relaxation (8 atoms, 400 k-points, 6 steps): 16 s on 4 vCPUs (AMD EPYC).", "r²SCAN single point with band energies (8 atoms, 400 k-points, bands at 184 k-points): 22 s on 4 vCPUs (AMD EPYC).", "Together these used 14 vCPU-minutes."]}}